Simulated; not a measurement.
{"formula": "Cu6TaNbSe8", "space_group": "F-43m", "property": "point defect", "of": {"defect": "W on Ta's site"}, "method": {"name": "r²SCAN supercell at one k-point, searched from several starting structures in PBEsol, corrected for its size, and set against HSE06's band edges", "program": "VASP 6.6.1, with our DFT code for the band edges and the permittivity, and pydefect 0.10.1 for the correction"}, "notes": ["Where W has a partly filled d or f shell, its levels are less sure, since r²SCAN misplaces such a shell.", "Only the nearest neighbours are listed, so longer bonds may be left out.", "Spin–orbit coupling is left out, though it is strong in the 5d shell of W, so any level or spin that involves that shell is less sure.", "The remaining notes are on the crystal's structure and ground state.", "r²SCAN puts Cu's and Ag's filled d levels too high, so such a compound's gap is typically 0.6 to 1.1 eV too narrow, and can close."], "caution": "Some of these results are doubtful; see the notes after them.", "values": {"host_band_gap_eV": 2.3, "stable_charges": [1, 0], "further_charges_may_be_stable": true, "transition_levels": [{"charges": "+1/0", "above_valence_band_eV": null, "below_conduction_band_eV": null}], "formation_energy_with_fermi_level_at_valence_band_top_eV": {"+1": -0.85, "0": null, "-1": 2.89}, "formation_energy_with_fermi_level_in_mid_gap_eV": 0.3, "growth_for_these_energies": {"favours_the_defect": "most", "chemical_potentials_from_elements_at_0_K_eV": {"W": -0.91, "Ta": -2.88}, "in_equilibrium_with": ["elemental Cu", "solid Cu₃NbSe₄ from the Materials Project", "solid Cu₂WSe₄ from the Materials Project"]}, "unpaired_electrons": {"+1": 0, "0": 1}}, "structure": {"cell": {"a": 11.33}, "sites": [["Cu", "24f", 0.2503, 0, 0], ["Ta", "4a", 0, 0, 0], ["Nb", "4b", 0.5, 0.5, 0.5], ["Se", "16e", 0.1245, 0.1245, 0.1245], ["Se", "16e", 0.6247, 0.6247, 0.6247]], "relaxed_in": "r²SCAN", "starting_structure": "a calculated one from the Materials Project"}, "ground_state": {"method": "r²SCAN", "program": "our DFT code", "energy_above_hull_meV_per_atom": 0, "magnetic_order": "none"}, "notes_on_the_results": {"notes": ["Charges from +1 to −3 were calculated, in a supercell of 64 atoms whose images lie 11.3 Å apart. There, at one mean-value k-point, away from Γ, VASP relaxed 19 defect structures with PBEsol, and then, with r²SCAN, the best at each charge that the defect held. A relaxation stops, often at its first step in the second functional, once it is predicted to gain under 4 meV more in the first or 8 meV in the second, and that gain is counted. One that runs out of steps may have up to 50 meV left. The size correction (after Kumagai and Oba) uses a static permittivity of 7.0.", "Aligned by the mean electrostatic potential, HSE06's valence-band top lies 0.51 eV below r²SCAN's, and its conduction-band bottom 0.17 eV above r²SCAN's, whose gap is 1.63 eV with the supercell's settings. These values leave out spin–orbit coupling, which narrows the ground state's gap by 0.02 eV. Unless it is said below, a deep level stays put while those edges move, so its depth changes by that edge's shift.", "It isn't known whether the defect can turn negative.", "At a charge of +1, it has 4 Se at 2.39 Å and 6 Cu at 2.82 Å, where Ta had 4 Se at 2.44 Å and 6 Cu at 2.84 Å. At a charge of 0 the defect has the localised electron. 51% of its orbital is on one W. The W's 4 bonds to Se, of 2.39 Å, lengthen by 0.02 Å.", "The following capture's numbers are only for information, and aren't settled, since the energy of one of its two charges isn't. At a charge of 0 the defect can capture a hole from the valence-band top, which frees 1.37 eV. The atoms then move, by 0.6 amu^½ Å in mass-weighted distance, and give 0.04 eV to phonons, so the emission peaks at 1.32 eV. They relax too little within the cell for the phonons' energy to be told from noise, but by a classical estimate the band is 0.11 eV wide at half its height at 300 K. As it came, that energy is 31 meV, for a Huang–Rhys factor of 1.4, which is only for information. The two states' parabolas cross 10.3 eV up, which is the classical barrier to capture without light. Any error in HSE06's gap passes into these energies.", "At a charge of 0 the electron is loosely trapped. In our tests such ones came out up to 1.1 eV deeper than in HSE06, so that charge's energy and levels aren't settled.", "These numbers aren't settled, and are only for information. With the Fermi level at the valence-band top, the formation energy came out at 0.52 eV at a charge of 0. A localised carrier's energy is from an orbital of the distorted cell without it, and moves with its band edge from r²SCAN to HSE06. Counted from the valence-band top, the runs put the level (+1/0) at 1.36 eV.", "With the Fermi level less than 0.85 eV above the valence-band top its energy is below zero, so it would form until it had pushed the Fermi level back."], "on_the_method": {"known_error": "Twenty donors' levels were 0.15 eV from measured ones on average, but the seven deeper than 0.1 eV were 0.4 off and the worst 1.4; formation energies were 0.5 eV off for Schottky and Frenkel pairs, nearly all in halides, and a like calculation of neutral oxygen vacancies was 0.8 eV off."}}, "run_times": {"this_property": ["Our DFT code, r²SCAN single point (16 atoms, 3×3×3 k-mesh): 14 s on 4 vCPUs (AMD EPYC).", "Our DFT code, HSE06 single point with band energies (16 atoms, 3×3×3 k-mesh, bands at 1 k-point): 56 s on 16 vCPUs (AMD EPYC).", "Our DFT code, r²SCAN single point with band energies (16 atoms, 4×4×4 k-mesh, bands at 4 k-points): 25 s on 4 vCPUs (AMD EPYC).", "Our DFT code, r²SCAN DFPT Γ-point phonons, permittivity and Born charges with their ground state (16 atoms, 4×4×4 k-mesh, further k-points of its own for the field's response): 63 s on 16 vCPUs (AMD EPYC).", "pydefect, finite-size charge corrections, 25 runs: 2 to 4 s each on 4 vCPUs, summing to 60 s.", "Its runs, timed or not, include those on the perfect crystal, and any on an element, but not those behind its hull of competing phases."]}}